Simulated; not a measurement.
{"title": "Surface group's replacement, on amorphous InGaZnO₄ with 6.9 OH per nm²: N₂H₄ replaces a surface OH with NHNH₂, releasing H₂O", "sort": "surface group's replacement", "process": "Steps of this sort occur in a surface's treatment before or during atomic layer deposition. These molecules and this surface are one of many combinations that were calculated for comparison, and need not be a working process.", "equation": "OH* + N₂H₄ → NHNH₂* + H₂O", "notation": "A star marks what is bound to the surface.", "surface": "amorphous InGaZnO₄ with 6.9 OH per nm²", "molecules": ["N₂H₄, hydrazine", "H₂O, water"], "series": [{"series": "on several surfaces: N₂H₄ replaces a surface OH with NHNH₂, releasing H₂O", "what_changes": "the surface", "here": "amorphous InGaZnO₄ with 6.9 OH per nm²"}, {"series": "on amorphous InGaZnO₄ with 6.9 OH per nm²: HY replaces a surface OH with Y, releasing H₂O", "what_changes": "the molecule HY", "here": "N₂H₄"}], "method": {"slab": "The slab was cut from a glass that the learned potential PET-MAD-S 1.6 quenched from the melt, and that r²SCAN+rVV10 relaxed to zero stress. Its lower part is held, and carries three split water molecules. That potential placed the water, and annealed the slab, and r²SCAN+rVV10 then chose among several forms. This is one patch of 1.2 nm² of one glass, whose sites differ from each other and from other patches'. For this record DFT relaxed all but the 49 held atoms of the slab's 105 (Ga₁₂In₁₂Zn₁₂H₁₄O₅₅), in a periodic cell of 10.83 by 10.76 Å at 88° (1.16 nm²) that is 27.5 Å high. Any DFT that went into making the slab beforehand, as for its lattice constants, was done in our DFT code, another plane-wave PAW code.", "dft": "Plane-wave PAW DFT in VASP 6.6.1, with a cutoff of 500 eV, the Γ point alone, Gaussian smearing of 0.01 eV and a dipole correction. Each gas is one molecule in a box, at the same cutoff. The PAW datasets are VASP's Ga_d, H_GW, In_d, N_GW_new, O_GW_new and Zn_GW, whose projectors are applied in real space on slabs. Structures were converged on r²SCAN+rVV10's own forces, to 0.03 eV/Å unless a doubt says otherwise, by our optimiser, in which a learned potential only chooses the next point. Each energy is then a single point from a fresh start, with its total moment held at a whole number. Where a closed shell on a slab had orbitals that polarise easily, or a narrow gap, a start with opposed moments was tried too, and a triplet if that won, if the gap was narrow or, in r²SCAN+rVV10, if one atom had filled and empty levels close together. A molecule with a small gap was tried at other total moments. Other methods began from r²SCAN+rVV10's moments, and on a slab kept an open shell's total. The lowest state is given, and that search can miss a lower one. The values in HSE06-D3(BJ), rev-vdW-DF2 and RPBE are such single points on r²SCAN+rVV10's structures, and not those methods' own minima or saddles. RPBE has no dispersion term, so can put a state that dispersion binds, as it does a large adsorbed molecule, far too high. Short launches in RPBE start each run, seed its spins, and print the charges of r²SCAN+rVV10's orbitals, which they then hold still. Their energies and forces, of which VASP can warn, aren't used.", "search": "Paths were searched with the potential PET-MAD (PET-MAD-S 1.6, learned from r²SCAN without spin), with D3(BJ) added. From 6 choices of reacting atoms it relaxed 224 poses with the bonds half made, tried to climb from 35 of them to saddles, and drove the bonds from 20 other starts, and found 38 paths, repeats included. The choices were of these sorts: in place of an OH bonded to one Ga, with the molecule's hydrogen going straight to the OH; in place of an OH bonded to one Ga, with the molecule's proton passed on by an OH bonded to one Ga; at a Ga atom bonded to four O, beside an OH bonded to one Ga, with the molecule's hydrogen going straight to the OH; at a Zn atom bonded to four O, beside an OH bonded to one Ga, with the molecule's hydrogen going straight to the OH. A second learned potential made 161 further searches for saddles and relaxed 200 poses of the adsorbed gas. 8 of the lowest paths were then tried in DFT. The record gives one that runs downhill from the gas if there is one, and otherwise the lowest, preferring those without side reactions. Each saddle has a negative curvature in DFT, and was followed down on both sides. A lower path, or another reaction altogether, may exist. Any barrier between the gas and the path's start wasn't searched for in DFT.", "zero_point_terms": "They are harmonic, from the vibrations of 12 atoms at and around the reacting bonds, with all the others held. Each is for r²SCAN+rVV10's own states, and needn't suit a method whose value is between others. DFT's are from central differences of 0.03 Å, which soften the turning of an X–H, so that a free H₂'s or HF's reads up to about 200i cm⁻¹. "}, "known_errors": ["This sort of step hasn't been checked against measurements. Where 17 of our saddles' energies from the gas were set against experiments, mostly for small molecules on silicon and metals, r²SCAN+rVV10 was off by 0.38 eV on average (70% of their mean size), and too low in 16. On the same structures the error was 0.30 eV (55%) in rev-vdW-DF2, 0.28 eV (51%) in RPBE. These checks, and any counts of repeated searches, are from calculations in our DFT code, another code. On our DFT code's structures for 81 cases, VASP's barriers and energies differed from that code's by a mean 0.016 eV in r²SCAN+rVV10 (1.4% of their mean size), by 0.009 eV or less in HSE06-D3(BJ) and RPBE (under 1%), and by 0.031 eV in rev-vdW-DF2 (3%). In the 38 quickest of 64 cases that were repeated whole, r²SCAN+rVV10's values differed by a median 0.013 eV (1%). But three of those searches ended with another path or site, and had values up to fourfold, or 1.5 eV, apart.", "In 97 random steps of this kind, searched with one potential, a second search with twice the tries found a path more than 0.1 eV lower, or one with no barrier, in 16, where barriers averaged 0.9 eV. Three slower ones hadn't ended, and neither search can find a mechanism that wasn't among its routes.", "In our DFT code, a finer k-mesh moved barriers and reaction energies by under 0.01 eV on average (under 1%), and by 0.17 eV at most.", "Energies are electronic ones, extrapolated to no smearing, with no zero-point, thermal or entropy terms and no spin–orbit coupling. They hold for this slab and coverage, and the slab's size wasn't varied for this case."], "doubts": ["Some of these results are doubtful; see the notes after them."], "reacting_bonds": {"site_and_mechanism": "in place of an OH bonded to one Ga, with the molecule's hydrogen going straight to the OH", "bonds_to_form": ["H108–O66", "Ga81–N106"], "bonds_to_break": ["N106–H108"], "bonds_free_to_break_or_stay": ["Ga81–O66"]}, "outcome": "One saddle was found on the path. The path's largest rise is from the adsorbed complex to the products apart.", "values": [{"quantity": "barrier", "definition": "The energy of the saddle less that of the adsorbed complex. The path itself starts 0.52 eV above the latter, and no barrier between those two was calculated.", "eV": {"r²SCAN+rVV10": 1.06, "HSE06-D3(BJ)": 1.13, "rev-vdW-DF2": 0.94, "RPBE": 0.87}, "agreement": "The slab's 3 methods with dispersion span 0.19 eV, or 18% of r²SCAN+rVV10's value.", "zero_point_term_to_add_eV": {"r²SCAN+rVV10": -0.15}}, {"quantity": "saddle's energy from the gas", "definition": "The energy of the saddle less that of the reactants apart. It's negative where the saddle lies below the gas's level.", "eV": {"r²SCAN+rVV10": -0.39, "HSE06-D3(BJ)": -0.12, "rev-vdW-DF2": -0.28, "RPBE": 0.69}, "agreement": "The slab's 3 methods with dispersion agree on the sign, and span 0.27 eV, or 69% of r²SCAN+rVV10's value. RPBE, without dispersion, has the opposite sign to r²SCAN+rVV10.", "zero_point_term_to_add_eV": {"r²SCAN+rVV10": -0.03}}, {"quantity": "reverse barrier", "definition": "The energy of the saddle less that of the path's end.", "eV": {"r²SCAN+rVV10": 0.82, "HSE06-D3(BJ)": 0.89, "rev-vdW-DF2": 0.78, "RPBE": 0.78}, "agreement": "The slab's 3 methods with dispersion span 0.11 eV, or 13% of r²SCAN+rVV10's value.", "zero_point_term_to_add_eV": {"r²SCAN+rVV10": -0.11}}, {"quantity": "largest rise", "definition": "Each method's own largest rise from one state to a later one, between the reactants and the products, among the states that it calculated. In r²SCAN+rVV10 it's from the adsorbed complex to the products apart.", "eV": {"r²SCAN+rVV10": 1.24, "HSE06-D3(BJ)": 1.13, "rev-vdW-DF2": 1.02, "RPBE": 0.87}, "agreement": "The slab's 3 methods with dispersion span 0.22 eV, or 18% of r²SCAN+rVV10's value.", "zero_point_term_to_add_eV": {"r²SCAN+rVV10": -0.15}}, {"quantity": "adsorption energy", "definition": "The energy of the adsorbed complex less that of the reactants apart. It's negative where the gas binds, before it reacts. Places near the reacting sites were searched, and DFT also began from the lowest pose of a separate search over the whole face.", "eV": {"r²SCAN+rVV10": -1.45, "HSE06-D3(BJ)": -1.25, "rev-vdW-DF2": -1.22, "RPBE": -0.18}, "agreement": "The slab's 3 methods with dispersion agree on the sign, and span 0.23 eV, or 16% of r²SCAN+rVV10's value. RPBE, without dispersion, has the same sign as r²SCAN+rVV10.", "zero_point_term_to_add_eV": {"r²SCAN+rVV10": 0.11}}, {"quantity": "reaction energy", "definition": "The energy of the products apart less that of the reactants apart. It's negative where the step releases energy. The surface after was relaxed from this path's end, and may not be in its lowest form.", "eV": {"r²SCAN+rVV10": -0.21, "HSE06-D3(BJ)": -0.14, "rev-vdW-DF2": -0.2, "RPBE": 0.17}, "agreement": "The slab's 3 methods with dispersion agree on the sign, and span 0.07 eV, or 33% of r²SCAN+rVV10's value. RPBE, without dispersion, has the opposite sign to r²SCAN+rVV10.", "zero_point_term_to_add_eV": {"r²SCAN+rVV10": -0.03}}, {"quantity": "reaction energy before anything leaves", "definition": "The energy of the path's end less that of the reactants apart.", "eV": {"r²SCAN+rVV10": -1.21, "HSE06-D3(BJ)": -1.0, "rev-vdW-DF2": -1.05, "RPBE": -0.09}, "agreement": "The slab's 3 methods with dispersion agree on the sign, and span 0.21 eV, or 17% of r²SCAN+rVV10's value. RPBE, without dispersion, has the same sign as r²SCAN+rVV10.", "zero_point_term_to_add_eV": {"r²SCAN+rVV10": 0.08}}, {"quantity": "desorption energy of what leaves", "definition": "The energy of the products apart less that of the path's end. It includes the surface's relaxation afterwards, and no barrier to it was searched for.", "eV": {"r²SCAN+rVV10": 1.0, "HSE06-D3(BJ)": 0.87, "rev-vdW-DF2": 0.85, "RPBE": 0.26}, "agreement": "The slab's 3 methods with dispersion agree on the sign, and span 0.15 eV, or 15% of r²SCAN+rVV10's value. RPBE, without dispersion, has the same sign as r²SCAN+rVV10.", "zero_point_term_to_add_eV": {"r²SCAN+rVV10": -0.12}}], "rate_constants": {"about": "log₁₀ of rates in s⁻¹ over one saddle at one site, by harmonic transition-state theory. Each takes its method's energies, and r²SCAN+rVV10's quantum vibrations of the atoms that the zero-point terms cover, with those under 50 cm⁻¹ raised to that. The spread is that of the methods with dispersion. It isn't the whole error, since tunnelling, other paths, anharmonic motion and the other atoms' entropy are left out. None is given where a barrier is too low for the theory, or from a molecule that the method binds by under 3kT. They haven't been checked against measurements, and aren't rates of growth or etching.", "tables": [{"of": "From the gas over the saddle. It's for a free site and an ideal gas at 1 Torr, and holds while adsorbed molecules mostly desorb again. None is given where they would mostly fill the site. The products lie above this saddle, so the whole step can be far slower.", "rates": [{"celsius": 200, "log10_per_second": {"r²SCAN+rVV10": null, "HSE06-D3(BJ)": null, "rev-vdW-DF2": 3.7, "RPBE": -6.5}}, {"celsius": 300, "log10_per_second": {"r²SCAN+rVV10": 4.2, "HSE06-D3(BJ)": 1.8, "rev-vdW-DF2": 3.2, "RPBE": -5.3}, "spread_in_decades": 2.4}, {"celsius": 400, "log10_per_second": {"r²SCAN+rVV10": 3.7, "HSE06-D3(BJ)": 1.6, "rev-vdW-DF2": 2.8, "RPBE": -4.4}, "spread_in_decades": 2.1}]}, {"of": "From the adsorbed complex over the saddle. The molecule can desorb instead, so this doesn't rank gases by how readily they react. The products lie above this saddle, so the whole step can be far slower.", "rates": [{"celsius": 100, "log10_per_second": {"r²SCAN+rVV10": 0.2, "HSE06-D3(BJ)": -0.9, "rev-vdW-DF2": 1.7, "RPBE": null}, "spread_in_decades": 2.6}, {"celsius": 200, "log10_per_second": {"r²SCAN+rVV10": 2.8, "HSE06-D3(BJ)": 2.0, "rev-vdW-DF2": 4.0, "RPBE": null}, "spread_in_decades": 2.0}, {"celsius": 300, "log10_per_second": {"r²SCAN+rVV10": 4.5, "HSE06-D3(BJ)": 3.9, "rev-vdW-DF2": 5.5, "RPBE": null}, "spread_in_decades": 1.6}, {"celsius": 400, "log10_per_second": {"r²SCAN+rVV10": 5.7, "HSE06-D3(BJ)": 5.2, "rev-vdW-DF2": 6.6, "RPBE": null}, "spread_in_decades": 1.4}]}, {"of": "Backwards from the path's end over the saddle. The molecule can desorb instead, so this doesn't rank gases by how readily they react.", "rates": [{"celsius": 100, "log10_per_second": {"r²SCAN+rVV10": 3.4, "HSE06-D3(BJ)": 2.4, "rev-vdW-DF2": 3.9, "RPBE": 3.9}, "spread_in_decades": 1.5}, {"celsius": 200, "log10_per_second": {"r²SCAN+rVV10": 5.4, "HSE06-D3(BJ)": 4.7, "rev-vdW-DF2": 5.8, "RPBE": 5.8}, "spread_in_decades": 1.1}, {"celsius": 300, "log10_per_second": {"r²SCAN+rVV10": 6.8, "HSE06-D3(BJ)": 6.2, "rev-vdW-DF2": 7.1, "RPBE": null}, "spread_in_decades": 0.9}, {"celsius": 400, "log10_per_second": {"r²SCAN+rVV10": 7.7, "HSE06-D3(BJ)": 7.2, "rev-vdW-DF2": 8.0, "RPBE": null}, "spread_in_decades": 0.8}]}]}, "notes": ["A separate search over sites and conformers found no product of this equation alone that lies more than 0.05 eV below this path's.", "HSE06-D3(BJ)'s exact exchange is on VASP's coarser grid (PRECFOCK = Fast). "], "states": {"about": "All of these are r²SCAN+rVV10's, unless a key names another method. An atom's number is its place in the cell, and a bonded neighbour is any atom within about 1.3 times the sum of the covalent radii, which at a saddle can be a mere contact. Energies count from the surface before the step, with any arriving gas far away. An imaginary wavenumber is from DFT's curvature along a direction that the optimiser's model gave, so its size is roughly a lower limit. Stiff vibrations are the harmonic ones above 1300 cm⁻¹, of the atoms around the reacting bonds alone. A slab's gap and edges are those of the whole thin slab at its k-points, surface states and underside included, so they aren't the material's own. Where a molecule has no bound empty level, its LUMO is a state of its box. The dipole is the whole cell's, and is positive where its positive end is on top. Bader's charges are from VASP's smooth valence density, in basins that critic2 found, and in tests lay up to 0.23 e from those of our DFT code (about 6% of Si's, and 10% of H's). ", "in_order": [{"state": "the surface before the step", "is": "a minimum", "lengths_Å": {"Ga81–O66": 1.79}, "stiff_vibrations_per_cm": [3694], "bonded_neighbours_Å": {"O66": "H102 0.97, Ga81 1.79", "Ga81": "O66 1.79, O79 1.86, O67 1.87, O69 1.91"}, "bader_charges_e": {"O66": -1.27, "Ga81": 1.87}, "gap_eV": {"r²SCAN+rVV10": 1.87, "HSE06-D3(BJ)": 3.01}, "band_edges_from_the_vacuum_eV": {"r²SCAN+rVV10": {"highest_filled": -5.86, "lowest_empty": -3.99}, "HSE06-D3(BJ)": {"highest_filled": -6.69, "lowest_empty": -3.68}}, "dipole_e_Å": -0.34}, {"state": "the arriving gas", "is": "a molecule of N₂H₄", "lengths_Å": {"N106–H108": 1.02}, "stiff_vibrations_per_cm": [1328, 1666, 1680, 3418, 3430, 3524, 3530], "bonded_neighbours_Å": {"N106": "H109 1.01, H108 1.02, N107 1.43", "H108": "N106 1.02"}, "bader_charges_e": {"N106": -0.81, "H108": 0.4}, "homo_lumo_gap_eV": {"r²SCAN+rVV10": 5.76, "HSE06-D3(BJ)": 6.31}}, {"state": "the adsorbed complex", "is": "a minimum off the path, the lowest that was found with the gas whole, which may lie at another site", "energy_eV": -1.45, "lengths_Å": {"N106–H108": 1.02, "N107–Ga65": 2.12, "H111–Ga65": 2.56}, "stiff_vibrations_per_cm": [1416, 1643, 1668, 3296, 3376, 3397, 3483, 3676], "bonded_neighbours_Å": {"Ga65": "O53 1.87, O76 1.91, O54 1.92, O77 1.98, N107 2.12", "N106": "H109 1.02, H108 1.02, N107 1.44", "N107": "H110 1.02, H111 1.03, N106 1.44, Ga65 2.12", "H108": "N106 1.02", "H111": "N107 1.03"}, "bader_charges_e": {"Ga65": 1.93, "N106": -0.84, "N107": -0.89, "H108": 0.46, "H111": 0.45, "sum over the atoms from the gas": 0.1}, "gap_eV": {"r²SCAN+rVV10": 1.82, "HSE06-D3(BJ)": 2.95}, "dipole_e_Å": -0.37, "other_bonds_since_the_reactants": "Ga65–N107 formed"}, {"state": "the path's start", "is": "a minimum", "energy_eV": -0.92, "lengths_Å": {"H108–O66": 1.97, "Ga81–N106": 2.22, "N106–H108": 1.02, "Ga81–O66": 1.88}, "other_bonds_since_the_reactants": "Ga70–N107 formed"}, {"state": "the saddle", "is": "a saddle", "energy_eV": -0.39, "lengths_Å": {"H108–O66": 1.22, "Ga81–N106": 2.05, "N106–H108": 1.29, "Ga81–O66": 2.09}, "angles_deg": {"N106–H108–O66": 139, "Ga81–O66–H108": 74, "H108–N106–Ga81": 75, "O66–Ga81–N106": 69}, "imaginary_wavenumber_per_cm": 995, "stiff_vibrations_per_cm": [1363, 1515, 1631, 1772, 3343, 3463, 3470, 3781], "bonded_neighbours_Å": {"O66": "H102 0.96, H108 1.22, Ga81 2.09", "Ga81": "O67 1.84, O79 1.89, O69 1.96, O66 2.09, N106 2.05", "N106": "H109 1.02, H108 1.29, N107 1.44, Ga81 2.05", "H108": "O66 1.22, N106 1.29"}, "bader_charges_e": {"O66": -1.31, "Ga81": 1.88, "N106": -0.93, "H108": 0.58}, "gap_eV": {"r²SCAN+rVV10": 1.83, "HSE06-D3(BJ)": 2.95}, "dipole_e_Å": 0.16, "other_bonds_since_the_reactants": "Ga70–N107 formed"}, {"state": "the path's end", "is": "a minimum", "energy_eV": -1.21, "lengths_Å": {"H108–O66": 1.0, "Ga81–N106": 1.91, "N106–H108": 1.74, "Ga81–O66": 3.63}, "stiff_vibrations_per_cm": [1378, 1626, 1643, 2992, 3368, 3456, 3482, 3697], "bonded_neighbours_Å": {"O66": "H102 0.97, H108 1.00, Ga65 2.27", "Ga81": "O67 1.82, O79 1.88, O69 1.88, N106 1.91", "N106": "H109 1.02, N107 1.45, Ga81 1.91", "H108": "O66 1.00"}, "bader_charges_e": {"O66": -1.34, "Ga81": 1.81, "N106": -0.93, "H108": 0.66}, "gap_eV": {"r²SCAN+rVV10": 1.8, "HSE06-D3(BJ)": 2.92}, "dipole_e_Å": 0.12, "other_bonds_since_the_reactants": "Ga65–O66 and Ga70–N107 formed"}, {"state": "the surface after the step", "is": "a minimum", "lengths_Å": {"Ga81–N106": 1.88}, "stiff_vibrations_per_cm": [1394, 1624, 3361, 3472, 3475], "bonded_neighbours_Å": {"Ga81": "O67 1.82, O79 1.89, O69 1.90, N106 1.88", "N106": "H109 1.02, N107 1.45, Ga81 1.88"}, "bader_charges_e": {"Ga81": 1.81, "N106": -0.91}, "gap_eV": {"r²SCAN+rVV10": 1.83, "HSE06-D3(BJ)": 2.96}, "band_edges_from_the_vacuum_eV": {"r²SCAN+rVV10": {"highest_filled": -5.16, "lowest_empty": -3.33}, "HSE06-D3(BJ)": {"highest_filled": -5.97, "lowest_empty": -3.01}}, "dipole_e_Å": 0.08, "other_bonds_since_the_reactants": "Ga70–N107 formed"}, {"state": "the leaving gas", "is": "a molecule of H₂O", "lengths_Å": {"H108–O66": 0.96}, "stiff_vibrations_per_cm": [1636, 3781, 3885], "bonded_neighbours_Å": {"O66": "H108 0.96, H102 0.96", "H108": "O66 0.96"}, "bader_charges_e": {"O66": -1.25, "H108": 0.62}, "homo_lumo_gap_eV": {"r²SCAN+rVV10": 7.19, "HSE06-D3(BJ)": 7.96}}]}, "structures": {"about": "Positions in Å of the reacting groups and the atoms that hold them, with the vacuum along +z. The slab is periodic in its plane, so two bonded atoms may be printed a cell apart. The minima and saddles are r²SCAN+rVV10's.", "the path's start": "Ga65 4.77 3.26 14.78; O66 6.51 5.89 16.39; O67 8.26 8.16 16.08; O69 10.22 6.64 16.93; Ga70 8.43 3.40 15.15; O79 9.14 5.14 15.16; Ga81 8.33 6.32 16.42; H102 6.06 6.33 15.66; N106 8.10 4.76 17.98; N107 8.53 3.53 17.38; H108 7.08 4.80 17.93; H109 8.43 4.85 18.93; H110 8.14 2.72 17.86; H111 9.55 3.51 17.44", "the saddle": "Ga65 4.76 3.25 14.77; O66 6.41 5.83 16.26; O67 8.20 8.15 16.26; O69 10.30 6.68 16.91; Ga70 8.43 3.43 15.17; O79 9.13 5.18 15.16; Ga81 8.42 6.33 16.47; H102 5.79 6.57 16.31; N106 7.89 4.91 17.84; N107 8.35 3.64 17.35; H108 6.79 5.27 17.27; H109 8.06 5.01 18.83; H110 7.81 2.88 17.76; H111 9.34 3.51 17.57", "the path's end": "Ga65 4.75 3.32 14.86; O66 5.20 5.18 16.09; O67 8.18 8.06 16.25; O69 10.41 6.69 16.96; Ga70 8.44 3.43 15.16; O79 9.19 5.19 15.18; Ga81 8.61 6.33 16.56; H102 5.32 5.81 15.36; N106 7.54 5.07 17.51; N107 8.10 3.75 17.28; H108 6.05 5.17 16.62; H109 7.43 5.22 18.51; H110 7.43 3.04 17.57; H111 8.99 3.61 17.76"}, "notes_on_the_results": {"doubts": ["The path's start lies 0.52 eV above the adsorbed complex. No path up to it was converged, so a higher saddle may lie there. Or a much easier way may start from that complex.", "In the adsorbed complex, from which the barrier counts, the gas is bonded to Ga65 and not to the reacting site. By the saddle that hold has given way to Ga70–N107, and the value includes that change."]}, "run_times": ["search for the step's paths with the learned potential PET-MAD and D3(BJ) (111 atoms): 6,609 s on 16 vCPUs (AMD EPYC).", "first guesses at the step's saddles with the learned potential PET-MAD and D3(BJ) (111 atoms): 351 s on 16 vCPUs (AMD EPYC).", "searches for saddles and their ends with a learned potential, and not DFT, 3 runs (111 atoms): 18 to 229 s each on one shared H100.", "turning groups about their bonds, with no energies: 3 s on 4 vCPUs (AMD EPYC).", "relaxations with a learned potential, and not DFT, 2 runs (108 to 111 atoms): 12 to 39 s each on one shared H100.", "checks of the proposed structures with the learned potential PET-MAD and D3(BJ), 2 runs (111 atoms): 38 to 1,461 s each on 8 vCPUs (AMD EPYC, Intel Xeon).", "r²SCAN+rVV10 relaxation in VASP, with the learned potential PET-MAD choosing the steps, 11 runs (105 to 111 atoms): 626 to 3,651 s each on 32 vCPUs (AMD EPYC, Intel Xeon).", "r²SCAN+rVV10 single point in VASP, after a rough start in RPBE, 14 runs (105 to 111 atoms): 606 to 1,301 s each on 32 vCPUs (AMD EPYC, Intel Xeon).", "r²SCAN+rVV10 relaxation of a molecule in VASP, with the learned potential PET-MAD choosing the steps, 2 runs (3 to 6 atoms): 87 to 188 s each on 8 vCPUs (AMD EPYC, Intel Xeon).", "r²SCAN+rVV10 single point of a molecule in VASP, after a rough start in RPBE, 2 runs (3 to 6 atoms): 83 to 118 s each on 8 vCPUs (AMD EPYC, Intel Xeon).", "r²SCAN+rVV10 search for saddles and their ends in VASP, with the learned potential PET-MAD choosing the steps (111 atoms): 32,337 s on 32 vCPUs (AMD EPYC).", "search for the lowest product with the learned potential PET-MAD and D3(BJ) (111 atoms): 480 s on 16 vCPUs (AMD EPYC).", "rev-vdW-DF2 single point of a molecule in VASP, after a rough start in RPBE, 2 runs (3 to 6 atoms): 30 to 43 s each on 8 vCPUs (AMD EPYC, Intel Xeon).", "RPBE single point of a molecule in VASP, after a rough start in RPBE, 2 runs (3 to 6 atoms): 14 to 24 s each on 8 vCPUs (AMD EPYC, Intel Xeon).", "HSE06-D3(BJ) single point of a molecule in VASP, after a rough start in RPBE, 2 runs (3 to 6 atoms): 35 to 42 s each on 8 vCPUs (AMD EPYC, Intel Xeon).", "rev-vdW-DF2 single point in VASP, after a rough start in RPBE, 5 runs (105 to 111 atoms): 523 to 761 s each on 16 vCPUs (Intel Xeon).", "RPBE single point in VASP, after a rough start in RPBE, 5 runs (105 to 111 atoms): 398 to 589 s each on 16 vCPUs (AMD EPYC, Intel Xeon).", "HSE06-D3(BJ) single point in VASP, after a rough start in RPBE, 5 runs (105 to 111 atoms): 1,090 to 2,195 s each on 32 vCPUs (AMD EPYC, Intel Xeon).", "r²SCAN+rVV10 force constants by finite differences in VASP, 5 runs (105 to 111 atoms): 5,266 to 11,548 s each on 32 vCPUs (AMD EPYC, Intel Xeon).", "r²SCAN+rVV10 force constants by finite differences in VASP, 2 runs (3 to 6 atoms): 393 to 969 s each on 8 vCPUs (AMD EPYC, Intel Xeon)."]}